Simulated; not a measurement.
{"formula": "Ba2YIrO6", "space_group": "Fm-3m", "property": "magnetocrystalline anisotropy and orbital moments", "method": {"name": "r²SCAN with spin–orbit coupling, by second variation with a local stand-in for r²SCAN's exchange–correlation kernel in the spins' response", "program": "dft", "known_error": "On 20 ferromagnetic metals in our tests, given their measured structures and orders, it had the measured easy direction for 15 and the anisotropy constant within a factor of two for 10, but another order can reverse its sign."}, "notes": ["These values belong to the calculated collinear order, which may well not be the real one, and another order would have others.", "The finest k-mesh has 343 points, with 89 empty bands and a smearing of 0.1 eV.", "By its cubic symmetry the crystal has no anisotropy of second order.", "The remaining notes are on the crystal's structure and ground state.", "Without a U, r²SCAN can turn an insulating oxide or halide with moments into a metal.", "The magnetic orders were compared without spin–orbit coupling, which is strong on Ir, and can change which is lowest.", "r²SCAN can give a metal moments that are too large, or that the real one lacks, and can choose the wrong order."], "caution": "The crystal's structure or ground state is in some doubt; see the notes after the results.", "structure": {"cell": {"a": 8.355}, "sites": [["Ba", "8c", 0.25, 0.25, 0.25], ["Y", "4a", 0, 0, 0], ["Ir", "4b", 0.5, 0.5, 0.5], ["O", "24e", 0.2649, 0, 0]], "relaxed_in": "r²SCAN", "starting_structure": "a calculated one from the Materials Project"}, "values": {"anisotropy_constant_MJ_per_m3": null}, "ground_state": {"method": "r²SCAN", "program": "dft", "energy_above_hull_meV_per_atom": 0, "magnetic_order": "ferromagnetic"}, "notes_on_the_results": {"notes": ["None of the figures below is given as a value, since it is an oxide or a halide that comes out as a metal, which is often false and then spoils the anisotropy.", "Spin–orbit coupling is added to the collinear state by second variation. In r²SCAN the spin moments within atomic spheres are Ir 0.85, O 0.12 μB. The net spin moment gives μ₀M = 0.16 T.", "Orbital moments within atomic spheres, in second variation, with the spins along a, and positive where parallel to the atom's spin: Ir 0.216; O 0.017 μB.", "The remaining notes are on the crystal's structure and ground state.", "The Ir ions lie on a symmetry axis and, by a rough count from the net moment, may have their d level partly filled. Uniform strains that split it led to no clearly lower state, but no run started from a Jahn–Teller distortion that alternates from ion to ion. So r²SCAN could have missed a gap that needs such a distortion, or an order of the orbitals or charges.", "By the formula's charges, its Ir has four 5d electrons, and in an octahedron spin–orbit coupling usually leaves such an ion with no moment (J = 0). So the real crystal may well have no moments on Ir, and no order of them. In our tests K₂OsBr₆ and Ba₂YIrO₆ kept their moments even with the coupling, though both are really non-magnetic (Warzanowski et al., doi:10.1103/PhysRevB.108.125120, 2023; and Hammerath et al., arXiv:1707.06027, 2017)."]}, "run_times": {"this_property": ["r²SCAN single point with force-theorem magnetic anisotropy (10 atoms, 7×7×7 k-mesh, spin-polarised): 40 s on 4 vCPUs (Intel Xeon)."]}}